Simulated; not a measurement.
{"formula": "Bi2GeO5", "space_group": "Cm", "property": "band gap", "method": {"name": "HSE06, without phonons or spin–orbit coupling, but for the values that name the coupling", "program": "dft", "known_error": "In our tests on 56 compounds of Tl, Pb or Bi, HSE06 without spin–orbit coupling missed the measured gap by 0.5 eV on average, and was usually too wide."}, "notes": ["The change that spin–orbit coupling makes to the gap is from HSE06 made self-consistent with it.", "In our tests on 16 gaps under 4 eV, HSE06 with the coupling was 0.2 eV narrower than measured on average, and it can be 1 eV narrower in an ionic crystal.", "Coordinates of k are in the reciprocal axes of the conventional cell."], "structure": {"cell": {"a": 7.539, "b": 8.147, "c": 5.646, "beta": 131.39}, "sites": [["Bi", "4b", 0, 0.229, 0], ["Ge", "2a", 0.0919, 0, 0.614], ["O", "2a", 0.4076, 0, 0.8607], ["O", "2a", 0.9104, 0, 0.7181], ["O", "2a", 0.9328, 0, 0.2095], ["O", "4b", 0.1249, 0.233, 0.7007]], "relaxed_in": "r²SCAN", "starting_structure": "a calculated one from the Alexandria database"}, "values": {"band_gap_eV": 3.06, "gap_type": "indirect", "valence_top_at": "zone-boundary point k = (0, 1, 0)", "conduction_bottom_at": "zone-boundary point k = (0, 0, 0.5)", "least_direct_gap_eV": 3.53, "least_direct_gap_at": "zone-boundary point k = (0, 0, 0.5)", "band_gap_with_spin_orbit_eV": 2.68, "least_direct_gap_with_spin_orbit_eV": 3.04}, "measured": ["Measured on Bi2GeO5 (orthorhombic, Cmc21): optical gap 3.35 eV (powder, nanostructure, from absorption edge near 370 nm, nanosheet microflowers, UV-vis diffuse reflectance)."], "ground_state": {"method": "r²SCAN", "program": "dft", "energy_above_hull_meV_per_atom": 117, "band_gap_eV": 2.41, "band_gap_with_spin_orbit_eV": 2.05, "magnetic_order": "none"}, "notes_on_the_results": {"notes": ["The remaining notes are on the crystal's structure and ground state.", "Another structure of this formula, one from the Materials Project in space group Cmc2_1, lies 109 meV per atom below the crystal."]}, "run_times": {"this_property": ["HSE06 single point with band energies, 2 runs (8 atoms): 10 s (3×3×3 k-mesh, bands at 4 k-points) and 13 s (4×4×4 k-mesh, bands at 1 k-point) on 16 vCPUs (AMD EPYC).", "HSE06+SOC single point with band energies (8 atoms, 3×3×3 k-mesh, bands at 4 k-points): 33 s on 16 vCPUs (AMD EPYC).", "Together these used 15 vCPU-minutes."]}}